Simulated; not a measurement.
{"title": "A matched pair for the selective deposition of Ru: Ru(acac)₂(CO)₂, with AcOH as the inhibitor, on Ru(0001) and on SiO₂", "precursor": "Ru(acac)₂(CO)₂ [bis(acetylacetonato)dicarbonylruthenium]", "inhibitor": "AcOH [acetic acid]", "co-reactant": "H₂ [hydrogen]", "series": ["Selective deposition: each precursor, after AcOH [acetic acid], on two surfaces. The first is bare Ru(0001), and the second is amorphous SiO₂ with 4.1 OH per nm²", "Selective deposition: Ru(acac)₂(CO)₂ [bis(acetylacetonato)dicarbonylruthenium], after each inhibitor, on two surfaces. The first is bare Ru(0001), and the second is amorphous SiO₂ with 4.1 OH per nm²"], "method": "Plane-wave PAW DFT, on periodic slabs. Learned potentials quenched any glass and proposed the poses and paths, and r²SCAN+rVV10 refined the lowest, so it gives the structures, bond lengths and charges. The other functionals' energies are single points on those structures, with hybrids only where the slab has a gap. A lower pose or path may exist, and only a few sorts of first reaction were searched. On a layer those were up to three sorts at what is left of the surface, and one attack on the inhibitor.", "known_errors": "Such calculations failed our test of whether they predict a measured selectivity. A kinetic rule, which we fixed beforehand, turned their energies into a call of growth on one surface, on the other, or with no selectivity. It was right for 22 of 50 published cases (44%), where always saying “no selectivity” is right for 25. Of the 25 selective cases it got 6 and had 3 backwards, and it called 9 of the other 25 selective. Where all the functionals agreed it was right for 19 of 38. On 24 further cases it got 11, as does that same guess. This tests the slabs, the energies and that rule together, and says nothing of any one energy's accuracy. The simpler comparisons of rates that are given here weren't tested themselves, and neither they nor the methods' agreement should be read as a forecast of whether or where a film grows. Each surface is one small, ideal patch, which is taken to stay as it is. A rate is that of the most reactive site that was found, however scarce, so a face with few such sites can seem as reactive as one with many. Steps, grain boundaries, dirt, later reactions, the precursor's decomposition in the gas and the growth of nuclei are left out, so a ratio of first steps' rates isn't a film's selectivity. This method's transition states missed our check against measurements: r²SCAN+rVV10 put 18 of 19, mostly of small molecules on silicon and metals, lower against the gas than experiments do, and was off by 0.38 eV on average (76% of their mean size, or 3.7 decades in a rate at 250 °C), and rev-vdW-DF2 by 0.30 eV (59%). A second check judged r²SCAN+rVV10's mean errors by pass marks that we fixed beforehand. Its measurements are mostly of small molecules, and its desorptions mostly of weakly bound ones, near 200 K. The 55 free-energy barriers to desorption from metals were 22% off, mostly too high, which passes, but is no better than guessing one value for all (rev-vdW-DF2 was 30% off, mostly too low, and misses). Without Au and Ag r²SCAN+rVV10's error is 32%, which would miss. The 31 on bare oxides and graphite were 18% off, which passes (rev-vdW-DF2 was 29% off, and misses). The 20 prefactors of desorption were 1.5 decades off, mostly too high, which only just passes, but is no better than guessing one value for all. The 16 free-energy barriers to a first reaction on metals were 26% off, mostly too low, which misses (rev-vdW-DF2 was 26% off, mostly too low, and misses). The 14 free-energy barriers to a layer's decomposition on metals were 51% off, mostly too high, which misses, and is no better than guessing one value for all (rev-vdW-DF2 was 50% off, and misses). The worst was four times too high, in a perfect layer that left its fragments no free site, and 3 more layers gave no value. The 10 chances that a precursor reacts at a collision were 4.2 decades off, too high in 8, which misses, and is no better than guessing one value for all (rev-vdW-DF2 was 4.0 decades off, too high in 8, and misses). About half of those references are our estimates from the dose that saturates a face, whereas the calculation is for its best site. The 12 chances that H₂ or CH₄ reacts at a collision with a metal were 1.6 decades off, too high in 12, which passes (rev-vdW-DF2 was 1.0 decades off, too high in 10, and passes). The 43 full layers' densities were 27% off, which misses. On metals the outcome was right for 42 of 43 molecules that react on heating, and 18 of 27 that leave whole, which misses. Another 5 of its slowest cases hadn't ended. No rate was checked for a precursor of Mo, Ru or Hf, on a native oxide, or for any precursor on a layer. The SiO₂ slab isn't in its lowest form. The values here count from the slab as it was prepared, unless they say otherwise.", "definitions": "Energies are electronic ones, in eV, with no zero-point term. A binding energy, a top and a reaction energy count from the surface and the molecule apart, and are negative where they lie lower. A reaction's top is its highest saddle, or what stands in for one, and its products may lie higher still. Its barrier is that top above the whole molecule's bound state, as it's given. No barrier was searched between that state and the gas or a path's start, so the desorption barrier is taken as the binding's size. A reaction's values are those of the site where its path was followed, and its product may lie lower at another. A table of the fastest reaction's rates takes each method's own fastest at each temperature. But on a layer each reaction's way in from the gas was followed too, and gives the top where it's the harder step. A layer's loss counts from the intact layer, with any co-reactant apart. It's that of one of the better-held molecules, so a weaker one may go sooner, and the last ones later. A method that has no value for it is given r²SCAN+rVV10's in the fates. Those and the uptakes are a freshly dosed layer's, before any co-reactant. A star marks what is bound to the surface, and ·H a molecule or ligand that has taken up a hydrogen.", "rates": {"about": "Rates are by transition-state theory, from each named method's energies on r²SCAN+rVV10's structures, with a value for each temperature. The spread is the range of the methods' logarithms. rev-vdW-DF2 and optB88-vdW are close kin, so their agreement shows little. Gases are ideal, with their translation, rigid rotation, symmetry number and spin. Calculated vibrations are r²SCAN+rVV10's harmonic ones, of the whole molecule and of the surface's light atoms that it engages. A small imaginary one counts as real, and any under 50 cm⁻¹ is raised to that. Estimated vibrations come from a rule of ours, which turns a gas's rigid motions into soft vibrations and is fitted to calculated ones, so their prefactors are only typical ones. On 919 calculated states, most of them outside that fit, it misses the free energy's thermal part by 12% on average (about 13-fold in a rate at 280 °C), and by far more with bulky ligands, so it's shifted to match a like calculated state where there is one. For a bulky precursor that is bonded or reacting on an insulator's layer, that shift instead comes from fits of ours to how tightly its structure is held, made on about 4,000 calculated states. With each face left out in turn, they miss those states' thermal part by 5% on average (about threefold in a rate at 250 °C). They're less sure in the most crowded states, and at a top that is no saddle. On a conductor's layer the same fits are used, and are less sure, since they were made on insulators. They're corrected there by half of their mean miss on the clean face, for that precursor or else for others. Every site is taken to cover 0.2 nm², to match the calculated one, to ignore its neighbours and to trap each molecule that strikes it while it's empty. Desorption follows from that by detailed balance. “At once” marks a constant over kT/h, about 10¹³ s⁻¹, where this theory fails and no spread is given. A reaction's rate is how fast an unreacted site is converted for good, if that were its only reaction. A product can fall back until its by-product leaves, or until a further step uses it up, which is assumed to take a second. Only the time that a site spends unreacted is counted, so a rate can exceed that step's. A layer's group that leaves as a molecule counts as lost only once it's in the gas. An H atom that splits off an arriving molecule on a metal is assumed not to return. The rate includes the wait for a molecule, so it can't exceed the collisions, and methods that all reach that limit may still differ on the barrier. Tunnelling, other conformers and a weakly bound molecule's free gliding are left out, so the spread isn't the whole error. These are single steps on an ideal face, and not rates of growth.", "celsius": [150, 250, 350], "pressures_Pa": {"precursor": 10, "inhibitor": 100, "co-reactant": 100}}, "surfaces": {"Ru(0001)": {"is": "bare Ru(0001)", "work_function_eV": {"r²SCAN+rVV10": 5.14}}, "SiO₂": {"is": "amorphous SiO₂ with 4.1 OH per nm²", "note": "This is one patch of 1.5 nm² of one glass, whose sites differ from each other and from other patches'. It has strained small rings, and hollows about 5 Å deep.", "slab's_band_edges_from_the_vacuum_eV": {"r²SCAN+rVV10": {"highest_filled": -8.15, "lowest_empty": -1.93}, "HSE06-D3(BJ)": {"highest_filled": -9.09, "lowest_empty": -1.75}}}}, "precursor_on_the_clean_surfaces": {"Ru(0001)": {"doubts": ["Some of these results are doubtful; see the notes after them."], "whole_molecule": {"held_by": "5 bonds between its C and the face's Ru, 3 bonds between its Ru and the face's Ru and 4 bonds between its O and the face's Ru", "shortest_distances_Å": {"its C to the face's Ru": 2.04, "its Ru to the face's Ru": 2.56, "its O to the face's Ru": 2.09}, "its_most_stretched_bond": "Ru–O, by 116%", "bader_charge_of_the_bound_molecule_e": -1.45, "binding_energy_eV": {"r²SCAN+rVV10": -4.32, "rev-vdW-DF2": -3.51, "optB88-vdW": -3.38, "spread": "0.94 eV (22%)"}, "vibrations": "calculated", "desorption": {"log10_prefactor_per_second_at_250_C": 20.9, "log10_rate_constant_per_second": {"r²SCAN+rVV10": [-31.3, -21.3, -14.5], "rev-vdW-DF2": [-21.7, -13.5, -8.0], "optB88-vdW": [-20.1, -12.2, -6.9], "spread": [11.2, 9.1, 7.6]}}}, "fastest_reaction_by_r²SCAN+rVV10_at_250_C": {"equation": "Ru(acac)₂(CO)₂ → C₁₂H₁₃O₆Ru* + H*, by C–H scission", "doubts": ["Some of these results are doubtful; see the notes after them."], "sort": "scission of one of its C–H bonds", "lengths_at_its_top_Å": {"C–H, parting": 1.4}, "bader_charge_of_the_gas's_atoms_at_its_end_e": -1.39, "reaction_energy_eV": {"r²SCAN+rVV10": -4.4, "rev-vdW-DF2": -3.51, "optB88-vdW": -3.37, "spread": "1.03 eV (23%)"}, "vibrations": "calculated and estimated", "log10_prefactor_per_second_at_250_C": 12.0, "notes_on_the_results": {"doubts": ["By r²SCAN+rVV10 at 250 °C its H could return within a second, so its rate holds only if that H is carried off.", "Its reaction energy is that of a lower form of the product, to which no way was calculated."]}}, "other_reactions": [{"equation": "Ru(acac)₂(CO)₂ → Ru(acac)₂(CO)* + CO*", "doubts": ["Some of these results are doubtful; see the notes after them."], "r²SCAN+rVV10": {"reaction_energy_eV": -4.27}, "notes_on_the_results": {"doubts": ["At 250 °C its product mostly falls back.", "Its reaction energy is that of a lower form of the product, to which no way was calculated."]}}, {"equation": "Ru(acac)₂(CO)₂ → Ru(acac)(CO)₂* + acac*", "doubts": ["Some of these results are doubtful; see the notes after them."], "r²SCAN+rVV10": {"reaction_energy_eV": -4.32}, "notes_on_the_results": {"doubts": ["At 250 °C its product mostly falls back.", "One of its bonds parts where no saddle was located, so its saddle is that of another stage.", "On its path the molecule comes near its periodic image, so the values include that contact.", "Its reaction energy is that of a lower form of the product, to which no way was calculated."]}}], "notes_on_the_results": {"doubts": ["The bound molecule has a bond far longer than in the gas (Ru–O, by 116%), so it's only loosely called whole. Its binding, and the barriers that count from it, are those of a molecule that has already opened or partly come apart."]}}, "SiO₂": {"cell": "1.45 nm², 101 atoms before the gas, 1×1 k-points and 540 eV", "doubts": ["Some of these results are doubtful; see the notes after them."], "whole_molecule": {"held_by": "2 hydrogen bonds between its O and the face's H", "shortest_distances_Å": {"its O to the face's H": 1.76}, "bader_charge_of_the_bound_molecule_e": 0.08, "binding_energy_eV": {"r²SCAN+rVV10": -1.33, "rev-vdW-DF2": -1.21, "optB88-vdW": -1.55, "HSE06-D3(BJ)": -1.38, "ωB97M-V": -1.39, "spread": "0.34 eV (26%)"}, "vibrations": "calculated", "desorption": {"log10_prefactor_per_second_at_250_C": 20.5, "log10_rate_constant_per_second": {"r²SCAN+rVV10": [5.7, 8.6, 10.5], "rev-vdW-DF2": [7.1, 9.7, 11.4], "optB88-vdW": [3.1, 6.4, 8.7], "HSE06-D3(BJ)": [5.1, 8.1, 10.0], "ωB97M-V": [5.0, 8.0, 10.0], "spread": [4.0, 3.3, 2.7]}}}, "fastest_reaction_by_r²SCAN+rVV10_at_250_C": {"equation": "O–H* + Ru(acac)₂(CO)₂ → O–Ru(acac)(CO)₂* + Hacac", "doubts": ["Its top is the highest structure on the lowest way through all that DFT's search calculated, and may be no true saddle.", "Its rate, and any one energy for its whole equation, let the by-product leave as the product takes its settled form, which has more bonds to the face. No barrier to that was searched for, so the rate is an upper limit.", "Some of these results are doubtful; see the notes after them."], "sort": "exchange of its acac with the face's O–H", "lengths_at_its_top_Å": {"O–H, parting": 1.04, "H–O, forming": 1.41, "Ru–O, forming": 2.68}, "reaction_energy_with_the_by_product_in_the_gas_eV": {"r²SCAN+rVV10": 0.19, "rev-vdW-DF2": 0.26, "optB88-vdW": 0.15, "HSE06-D3(BJ)": 0.15, "ωB97M-V": 0.14, "spread": "0.12 eV (63%)"}, "vibrations": "calculated", "log10_prefactor_per_second_at_250_C": 12.5, "notes_on_the_results": {"doubts": ["An approximate top stands in for its transition state, so its rate is rough.", "On its path the molecule comes near its periodic image, so the values include that contact."]}}, "other_reactions": [{"equation": "Ru(acac)₂(CO)₂ → Ru(acac)₂(CO)* + CO", "r²SCAN+rVV10": {"reaction_energy_with_the_by_product_in_the_gas_eV": 0.46}}], "notes_on_the_results": {"doubts": ["D3's coefficients for Ru switch near these structures, by a step of about 0.09 eV for each such atom, so HSE06-D3(BJ)'s values are less sure."]}}}, "inhibitor_on_the_clean_surfaces": {"Ru(0001)": {"cell": "1.01 nm², 64 atoms before the gas, 3×3 k-points and 540 eV", "whole_molecule": {"held_by": "1 bond between its O and the face's Ru", "shortest_distances_Å": {"its O to the face's Ru": 2.15}, "its_most_stretched_bond": "O–H, by 4%", "bader_charge_of_the_bound_molecule_e": -0.04, "binding_energy_eV": {"r²SCAN+rVV10": -1.11, "rev-vdW-DF2": -0.92, "optB88-vdW": -0.95, "spread": "0.19 eV (17%)"}, "vibrations": "calculated", "desorption": {"log10_prefactor_per_second_at_250_C": 16.7, "log10_rate_constant_per_second": {"r²SCAN+rVV10": [4.2, 6.6, 8.2], "rev-vdW-DF2": [6.4, 8.4, 9.7], "optB88-vdW": [6.1, 8.1, 9.5], "spread": [2.2, 1.8, 1.5]}}}, "fastest_reaction_by_r²SCAN+rVV10_at_250_C": {"equation": "AcOH → OAc* + H*, by O–H scission", "doubts": ["Some of these results are doubtful; see the notes after them."], "sort": "scission of its O–H bond", "lengths_at_its_top_Å": {"O–H, parting": 1.25}, "bader_charge_of_the_gas's_atoms_at_its_end_e": -0.89, "reaction_energy_eV": {"r²SCAN+rVV10": -2.26, "rev-vdW-DF2": -1.93, "optB88-vdW": -1.94, "spread": "0.33 eV (15%)"}, "vibrations": "calculated and estimated", "log10_prefactor_per_second_at_250_C": 12.8, "notes_on_the_results": {"doubts": ["Its reaction energy is that of a lower form of the product, to which no way was calculated."]}}, "other_reactions": [{"equation": "AcOH → C₂H₃O₂* + H*, by C–H scission", "doubts": ["Some of these results are doubtful; see the notes after them."], "r²SCAN+rVV10": {"reaction_energy_eV": -1.68}, "notes_on_the_results": {"doubts": ["Its reaction energy is that of a lower form of the product, to which no way was calculated."]}}]}, "SiO₂": {"cell": "1.45 nm², 101 atoms before the gas, 1×1 k-points and 540 eV", "whole_molecule": {"held_by": "2 hydrogen bonds between its O and the face's H and 1 hydrogen bond between its H and the face's O", "shortest_distances_Å": {"its O to the face's H": 1.74, "its H to the face's O": 1.82}, "bader_charge_of_the_bound_molecule_e": 0.03, "binding_energy_eV": {"r²SCAN+rVV10": -1.1, "rev-vdW-DF2": -1.05, "optB88-vdW": -1.18, "HSE06-D3(BJ)": -1.12, "ωB97M-V": -1.06, "spread": "0.13 eV (12%)"}, "vibrations": "calculated", "desorption": {"log10_prefactor_per_second_at_250_C": 17.8, "log10_rate_constant_per_second": {"r²SCAN+rVV10": [5.9, 8.2, 9.7], "rev-vdW-DF2": [6.5, 8.7, 10.1], "optB88-vdW": [4.9, 7.4, 9.0], "HSE06-D3(BJ)": [5.7, 8.0, 9.6], "ωB97M-V": [6.4, 8.6, 10.0], "spread": [1.6, 1.3, 1.1]}}}, "fastest_reaction_by_r²SCAN+rVV10_at_250_C": {"equation": "OH* + AcOH → OAc* + H₂O", "sort": "condensation of its O–H with the face's O–H group", "lengths_at_its_top_Å": {"O–H, parting": 1.17, "Si–O, parting": 1.78, "H–O, forming": 1.22, "Si–O, forming": 1.84}, "reaction_energy_with_the_by_product_in_the_gas_eV": {"r²SCAN+rVV10": 0.02, "rev-vdW-DF2": 0.08, "optB88-vdW": -0.01, "HSE06-D3(BJ)": 0.03, "ωB97M-V": -0.02, "spread": "0.10 eV"}, "the_same_with_the_product_settled_to_a_lower_form_which_the_rates_do_not_use_eV": {"r²SCAN+rVV10": -0.14, "rev-vdW-DF2": -0.14, "optB88-vdW": -0.2, "HSE06-D3(BJ)": -0.17, "ωB97M-V": -0.16, "spread": "0.06 eV (43%)"}, "desorption_barrier_of_the_by_product_eV": {"r²SCAN+rVV10": 0.55, "rev-vdW-DF2": 0.53, "optB88-vdW": 0.59, "HSE06-D3(BJ)": 0.54, "ωB97M-V": 0.48, "spread": "0.11 eV (20%)"}, "vibrations": "calculated", "log10_prefactor_per_second_at_250_C": 12.2}, "other_reactions": [{"equation": "AcOH → OAc* + H*, by O–H scission, opening one of the face's Si–O bonds", "doubts": ["Its top is the highest structure on the lowest way through all that DFT's search calculated, and may be no true saddle.", "Some of these results are doubtful; see the notes after them."], "r²SCAN+rVV10": {"reaction_energy_eV": -0.92}, "notes_on_the_results": {"doubts": ["At 250 °C its product mostly falls back.", "Its top has no imaginary vibration among the atoms that were moved, so it's very flat, or needs more of the face to move."]}}]}}, "inhibitor_layers": {"Ru(0001)": {"form": "a layer of C₂H₃O₂ from AcOH, held by O–Ru bonds (AcOH → C₂H₃O₂* + ½ H₂)", "molecules_in_the_cell": 12, "molecules_per_nm2": 7.6, "height_Å": 4.6, "bonds_to_the_face": {"O–Ru": {"for_each_molecule": 2.0, "mean_Å": 2.08}}, "share_of_the_face_hidden_from_above": 0.99, "widest_opening_from_above_Å": 0.4, "widest_opening_with_one_missing_Å": 2.1, "energy_of_adding_the_first_eV": {"r²SCAN+rVV10": -1.55, "rev-vdW-DF2": -1.35, "optB88-vdW": -1.44, "spread": "0.20 eV (13%)"}, "loss_by_heat": {"equation": "C₂H₃O₂* → C₂H₃O* + O*", "doubts": ["An acid's layer on a metal may also decompose by C–H scission, which wasn't searched, and so may go far sooner than this.", "Some of these results are doubtful; see the notes after them."], "reaction_energy_eV": {"r²SCAN+rVV10": 2.07, "rev-vdW-DF2": 2.01, "optB88-vdW": 2.04, "spread": "0.06 eV (3%)"}, "vibrations": "calculated and estimated", "log10_rate_of_crossing_its_top_per_molecule_per_second": {"r²SCAN+rVV10": [-19.1, -12.9, -8.7], "rev-vdW-DF2": [-18.3, -12.3, -8.2], "optB88-vdW": [-19.3, -13.0, -8.8], "spread": [1.0, 0.7, 0.6]}, "notes_on_the_results": {"doubts": ["By r²SCAN+rVV10 at 250 °C its product mostly falls back, so its rate of crossing is an upper limit on its decomposing by this path.", "In C₂H₃O₂* → C₂H₃O* + O* nothing was followed to the gas. Its products lie where the path ended, which may be far above their lowest places. So the molecule may decompose nearly as fast as it crosses that top."]}}, "loss_by_H₂": {"equation": "C₂H₃O₂* + H₂ → AcOH + H*", "doubts": ["Some of these results are doubtful; see the notes after them."], "reaction_energy_with_the_by_product_in_the_gas_eV": {"r²SCAN+rVV10": 1.78, "rev-vdW-DF2": 1.55, "optB88-vdW": 1.76, "spread": "0.23 eV (13%)"}, "vibrations": "calculated", "notes_on_the_results": {"doubts": ["This is of H₂'s binding. The face has rearranged under the bound molecule, in that 1 of its Ru–O bonds parted. The binding includes that, and no barrier to it was searched for."]}}}, "SiO₂": {"form": "a layer of C₂H₃O₂ from AcOH, held by O–Si bonds, in place of some of the face's OH (AcOH + OH* → C₂H₃O₂* + H₂O)", "molecules_in_the_cell": 5, "molecules_per_nm2": 3.4, "height_Å": 2.2, "bonds_to_the_face": {"O–Si": {"for_each_molecule": 1.0, "mean_Å": 1.65}}, "hydrogen_bonds": {"the face's O–H to its O": {"for_each_molecule": 0.2, "mean_Å": 1.73}}, "share_of_the_face_hidden_from_above": 0.6, "widest_opening_from_above_Å": 4.5, "widest_opening_with_one_missing_Å": 7.0, "face's_protons_left_in_the_cell": {"O–H": 1}, "energy_of_adding_the_first_eV": {"r²SCAN+rVV10": -0.14, "rev-vdW-DF2": -0.14, "optB88-vdW": -0.2, "HSE06-D3(BJ)": -0.17, "ωB97M-V": -0.16, "spread": "0.06 eV (43%)"}, "loss_by_heat": {"equation": "C₂H₃O₂* + H* → AcOH", "doubts": ["Some of these results are doubtful; see the notes after them."], "reaction_energy_with_the_by_product_in_the_gas_eV": {"r²SCAN+rVV10": 1.58, "rev-vdW-DF2": 1.35, "optB88-vdW": 1.54, "HSE06-D3(BJ)": 1.57, "ωB97M-V": 1.6, "spread": "0.25 eV (16%)"}, "vibrations": "calculated", "log10_rate_per_molecule_per_second": {"r²SCAN+rVV10": [0.2, 3.3, 5.2], "rev-vdW-DF2": [2.6, 4.8, 6.3], "optB88-vdW": [0.8, 3.9, 5.8], "HSE06-D3(BJ)": [0.0, 2.8, 4.6], "ωB97M-V": [0.0, 3.3, 5.2], "spread": [2.6, 2.0, 1.7]}, "notes_on_the_results": {"doubts": ["The step C₂H₃O₂* + H* → AcOH uses up a cell's 1 remaining acidic H, so by itself it can take at most 1 of its 5 molecules, and only thins the layer.", "The layer is crowded, in that its weakest molecule gains 0.3 eV less than a lone one in r²SCAN+rVV10. Any one molecule's loss can relieve that, so a fast loss may only thin the layer."]}}, "loss_by_H₂": {"equation": "C₂H₃O₂* + H₂ → AcOH + H*", "doubts": ["Some of these results are doubtful; see the notes after them."], "reaction_energy_with_the_by_product_in_the_gas_eV": {"r²SCAN+rVV10": 1.15, "rev-vdW-DF2": 1.04, "optB88-vdW": 1.22, "HSE06-D3(BJ)": 1.04, "ωB97M-V": 1.14, "spread": "0.18 eV (16%)"}, "vibrations": "calculated", "notes_on_the_results": {"doubts": ["The layer is crowded, in that its weakest molecule gains 0.3 eV less than a lone one in r²SCAN+rVV10. Any one molecule's loss can relieve that, so a fast loss may only thin the layer."]}}}}, "precursor_on_a_full_layer": {"Ru(0001)": {"not_searched": ["The clean face's reaction Ru(acac)₂(CO)₂ → C₁₂H₁₃O₆Ru* + H*, by C–H scission wasn't searched here."], "whole_molecule": {"held_by": "no bond or hydrogen bond, going by distances", "shortest_distances_Å": {"its H to an inhibitor's H": 2.18}, "height_of_its_Ru_above_the_undisturbed_layer's_highest_heavy_atom_Å": 4.5, "bader_charge_of_the_bound_molecule_e": -0.01, "binding_energy_eV": {"r²SCAN+rVV10": -0.55, "rev-vdW-DF2": -0.43, "optB88-vdW": -0.71, "spread": "0.28 eV (51%)"}, "vibrations": "estimated", "desorption": {"log10_rate_constant_per_second": {"r²SCAN+rVV10": ["at once", "at once", "at once"], "rev-vdW-DF2": ["at once", "at once", "at once"], "optB88-vdW": [11.6, 13.0, "at once"]}}}}, "SiO₂": {"note": "These take the layer as given, though r²SCAN+rVV10 doesn't show it to stay at 150 or 250 or 350 °C.", "cell": "1.45 nm², with 126 atoms in the slab and its layer, 1×1 k-points and a cutoff of 540 eV", "doubts": ["Some of these results are doubtful; see the notes after them."], "whole_molecule": {"held_by": "no bond or hydrogen bond, going by distances", "shortest_distances_Å": {"its O to an inhibitor's H": 2.16}, "height_of_its_Ru_above_the_undisturbed_layer's_highest_heavy_atom_Å": 0.8, "bader_charge_of_the_bound_molecule_e": 0.03, "binding_energy_eV": {"r²SCAN+rVV10": -1.06, "rev-vdW-DF2": -0.9, "optB88-vdW": -1.41, "HSE06-D3(BJ)": -1.06, "ωB97M-V": -1.19, "spread": "0.51 eV (48%)"}, "vibrations": "estimated", "desorption": {"log10_prefactor_per_second_at_250_C": 18.7, "log10_rate_constant_per_second": {"r²SCAN+rVV10": [7.4, 9.6, 11.0], "rev-vdW-DF2": [9.3, 11.2, 12.4], "optB88-vdW": [3.3, 6.3, 8.2], "HSE06-D3(BJ)": [7.4, 9.6, 11.0], "ωB97M-V": [5.8, 8.3, 10.0], "spread": [6.0, 4.9, 4.2]}}}, "other_reactions": [{"equation": "[C₂H₃O₂]* + Ru(acac)₂(CO)₂ → [C₂H₃O₂]Ru(acac)₂(CO)* + CO, where the inhibitor's group is in square brackets", "doubts": ["Some of these results are doubtful; see the notes after them."], "r²SCAN+rVV10": {"reaction_energy_with_the_by_product_in_the_gas_eV": 0.67}, "notes_on_the_results": {"doubts": ["Its saddle wasn't followed down to the reactants and the products."]}}], "notes_on_the_results": {"doubts": ["The bound precursor comes within 2.5 Å of its periodic image, so its energy includes that contact.", "D3's coefficients for Ru switch near these structures, by a step of about 0.11 eV for each such atom, so HSE06-D3(BJ)'s values are less sure."]}}}, "precursor_on_a_layer_with_one_molecule_missing": {"Ru(0001)": {"not_searched": ["The clean face's reaction Ru(acac)₂(CO)₂ → C₁₂H₁₃O₆Ru* + H*, by C–H scission wasn't searched here."], "whole_molecule": {"held_by": "no bond or hydrogen bond, going by distances", "shortest_distances_Å": {"its H to an inhibitor's O": 2.12}, "height_of_its_Ru_above_the_undisturbed_layer's_highest_heavy_atom_Å": 3.4, "bader_charge_of_the_bound_molecule_e": -0.01, "binding_energy_eV": {"r²SCAN+rVV10": -0.95, "rev-vdW-DF2": -0.75, "optB88-vdW": -1.1, "spread": "0.35 eV (37%)"}, "vibrations": "estimated", "desorption": {"log10_prefactor_per_second_at_250_C": 18.7, "log10_rate_constant_per_second": {"r²SCAN+rVV10": [8.7, 10.7, 11.9], "rev-vdW-DF2": [11.0, 12.5, "at once"], "optB88-vdW": [7.0, 9.2, 10.7], "spread": [4.0, 3.3, null]}}}}, "SiO₂": {"note": "These take the layer as given, though r²SCAN+rVV10 doesn't show it to stay at 150 or 250 or 350 °C.", "cell": "1.45 nm², with 121 atoms in the slab and its layer, 1×1 k-points and a cutoff of 540 eV", "doubts": ["Some of these results are doubtful; see the notes after them."], "whole_molecule": {"held_by": "hydrogen bonding of its O to the face's H", "shortest_distances_Å": {"its O to the face's H": 1.69}, "height_of_its_Ru_above_the_undisturbed_layer's_highest_heavy_atom_Å": 0.6, "bader_charge_of_the_bound_molecule_e": 0.03, "binding_energy_eV": {"r²SCAN+rVV10": -0.99, "rev-vdW-DF2": -0.9, "optB88-vdW": -1.28, "HSE06-D3(BJ)": -1.07, "ωB97M-V": -1.07, "spread": "0.38 eV (38%)"}, "vibrations": "estimated", "desorption": {"log10_prefactor_per_second_at_250_C": 18.7, "log10_rate_constant_per_second": {"r²SCAN+rVV10": [8.2, 10.3, 11.6], "rev-vdW-DF2": [9.3, 11.1, 12.3], "optB88-vdW": [4.8, 7.5, 9.2], "HSE06-D3(BJ)": [7.3, 9.5, 11.0], "ωB97M-V": [7.3, 9.5, 11.0], "spread": [4.5, 3.6, 3.1]}}}, "fastest_reaction_by_r²SCAN+rVV10_at_250_C": {"equation": "O–H* + Ru(acac)₂(CO)₂ → O–Ru(acac)(CO)₂* + Hacac", "sort": "exchange of its acac with the face's O–H", "lengths_at_its_top_Å": {"O–H, parting": 1.01, "H–O, forming": 1.45, "Ru–O, forming": 2.6}, "reaction_energy_with_the_by_product_in_the_gas_eV": {"r²SCAN+rVV10": 0.74, "rev-vdW-DF2": 0.72, "optB88-vdW": 0.44, "HSE06-D3(BJ)": 0.45, "ωB97M-V": 0.67, "spread": "0.30 eV (41%)"}, "desorption_barrier_of_the_by_product_eV": {"r²SCAN+rVV10": 1.18, "rev-vdW-DF2": 0.88, "optB88-vdW": 1.14, "HSE06-D3(BJ)": 0.81, "ωB97M-V": 1.27, "spread": "0.46 eV (39%)"}, "vibrations": "calculated and estimated", "log10_prefactor_per_second_at_250_C": 11.3}, "other_reactions": [{"equation": "Ru(acac)₂(CO)₂ → Ru(acac)₂(CO)* + CO", "r²SCAN+rVV10": {"reaction_energy_with_the_by_product_in_the_gas_eV": 0.84}}, {"equation": "[C₂H₃O₂]* + Ru(acac)₂(CO)₂ → [C₂H₃O₂]Ru(acac)₂(CO)* + CO, where the inhibitor's group is in square brackets", "doubts": ["Some of these results are doubtful; see the notes after them."], "r²SCAN+rVV10": {"reaction_energy_with_the_by_product_in_the_gas_eV": 0.49}, "notes_on_the_results": {"doubts": ["Its saddle wasn't followed down to the reactants and the products."]}}], "notes_on_the_results": {"doubts": ["D3's coefficients for Ru switch near these structures, by a step of about 0.10 eV for each such atom, so HSE06-D3(BJ)'s values are less sure."]}}}, "comparison": {"about": "These are calculated steps on ideal slabs, and no forecast of whether or where a film grows, even where the methods agree. A rule that we built on such steps called 22 of 50 published cases of selective deposition rightly (44%), where always saying “no selectivity” gets 25. What follows comes from the same states as the rates above. The precursor's uptake is how often an empty site gains it for at least a second. Where the bound molecule stays that long, every collision is assumed to count, less any that a calculated saddle before that state turns back. Otherwise it's the collisions times the chance of its likeliest reaction that leaves its central atom there. It has a range where a product can fall back or carry that atom off, or where the whole molecule, if it ignored its neighbours, would fill most sites but leaves within a second, as the further step that uses that state up takes a second or no time. Where r²SCAN+rVV10 has a by-product leave within that second, its calculated exit is the further step, and gives no range. By our own criterion the inhibitor stays where a lone molecule takes the layer's form within 100 s at 100 Pa, and then can't return to the gas within a second. A form that loses an H to a metal, or an acidic one to a bare metallic nitride's N or a metal's adsorbed O (whose hop to the metal is assumed), stays instead unless it's over 0.2 eV uphill in free energy, with that H adsorbed or gone as H₂ at 0.1 Pa, and always where we lack the H's energy. The layer is then taken to be complete, unless heat removes one of its molecules, or takes one over the top of a scission on a metal (other than a β hydrogen's), within a second, which may only thin it, and the precursor then has no rate. Nor has it where a form that wouldn't last crosses such a top, or loses one of two fragments other than H, sooner than it returns to the gas. Otherwise, where no form stays the surface is taken to be clean, though a few molecules may still break there, and where only another form does, whose layer wasn't calculated, the precursor has no rate. A layer is full by our own cut-off on what a further molecule gains, and a missing molecule's site is as it was before the inhibitor came. Further bonds, cross-links and reactions of a molecule's leftover ligands are left out, and only a few sorts of loss were searched. A form that has given off a by-product is assumed not to return, though on a hydroxylated oxide it might, by taking a neighbouring OH's proton.", "the_inhibitor's_fate": {"Ru(0001)": {"note": "These leave out a possible way of decomposing, which wasn't searched.", "r²SCAN+rVV10": ["stays", "stays", "stays"], "rev-vdW-DF2": ["stays", "stays", "stays"], "optB88-vdW": ["stays", "stays", "stays"]}, "SiO₂": {"r²SCAN+rVV10": ["is thinned by heat", "is thinned by heat", "is thinned by heat"], "rev-vdW-DF2": ["is thinned by heat", "is thinned by heat", "is thinned by heat"], "optB88-vdW": ["is thinned by heat", "is thinned by heat", "is thinned by heat"], "HSE06-D3(BJ)": ["stays", "is thinned by heat", "is thinned by heat"], "ωB97M-V": ["is thinned by heat", "is thinned by heat", "is thinned by heat"]}}, "log10_of_the_precursor's_uptake_on_Ru(0001)_over_that_on_SiO₂": {"without the inhibitor": {"r²SCAN+rVV10": [5.9, 6.3, 6.6], "rev-vdW-DF2": [6.8, 7.0, 7.2], "optB88-vdW": ["0.0 to 3.0", 3.4, 4.1], "spread": [6.8, 3.6, 3.1]}}, "at_250_C": {"the inhibitor": "By r²SCAN+rVV10, on Ru(0001) the inhibitor stays, and on SiO₂ it is thinned by heat. On Ru(0001) the layer may decompose far sooner than calculated, by a scission that wasn't searched. On SiO₂ heat removes a better-held molecule of the layer in about 10^-3 s (C₂H₃O₂* + H* → AcOH, +1.6 eV), but that uses up the acidic H, and so only thins it. What that leaves can differ from the calculated gap. The film's own surface is like Ru(0001), so in this model further doses of the inhibitor would fare on the film as they do there.", "without the inhibitor": "By r²SCAN+rVV10, on Ru(0001) the precursor binds by 4.3 eV and stays, and is assumed to be taken up at every collision, which is an upper limit, as any barrier on its way in is left out. On Ru(0001) its bound state already has a bond far longer than in the gas, and so is partly reacted. On SiO₂ the precursor is taken up by reacting (O–H* + Ru(acac)₂(CO)₂ → O–Ru(acac)(CO)₂* + Hacac), at very roughly 10^-2 s⁻¹. On SiO₂ the top is approximate, so the rate is rough. On SiO₂ part of that reaction's way has no calculated top, so the rate may be too high. Its calculated uptake is at least tenfold faster on Ru(0001) by all 3 methods. It's over 1 s⁻¹ on both by optB88-vdW."}}}